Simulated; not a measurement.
{"property": "capture of carriers at a defect's level", "host": "Hf₀.₅Zr₀.₅O₂ in hafnia's polar orthorhombic form, with Hf and Zr in alternate (001) planes", "formula": "HfZrO4", "space_group": "Pc", "defect": "C on a site of O next to Sr on a site of Hf", "symbol": "C_O–Sr_Hf", "level": "(-2/-3)", "lies_on": "site 4 of O's 4 kinds (2 Hf and 2 Zr at a mean 2.19 Å in the crystal)", "method": "Every value is calculated by DFT, and not measured, in our plane-wave PAW DFT code. Each is under its method's name: the screened hybrid HSE06; DD-r²SCAN, which is r²SCAN with a share of 1/ε∞ = 0.205 of unscreened exact exchange; the middle-range hybrid HISS; or plain r²SCAN, whose gap is too narrow. The cell has 144 sites, on r²SCAN's lattice, with one mean-value k-point and smooth cutoffs centred on 510 eV (HSE06 and HISS) and 540 eV (DD-r²SCAN and r²SCAN). Each charge's start came from a search of many sites, shapes and spins in r²SCAN and HSE06, on an earlier build. HSE06 relaxed those starts. To find two states that a downhill path joins, one charge's structure is then given the other charge and relaxed. Each method relaxed both states at those spins, and followed each along the line through the minima, with closed shells kept unpolarised. Lower electronic states were searched for at both minima's structures, and not at the other points. The points take a looser SCF tolerance than the default, which moved a test's energy by under 0.2 meV. Where the carrier leaves its orbital on the defect, the difference of the two curves is extended as a straight line. Levels have Kumagai and Oba's correction (Phys. Rev. B 89, 195205), and count from that method's own band edges. The ions beyond the cell are added, as a second vibration that a point charge displaces, to the relaxation energies, Huang–Rhys factors, light, barriers and cross-sections. Cross-sections follow Alkauskas, Yan and Van de Walle (Phys. Rev. B 90, 075202), on each method's anharmonic curves. All take HSE06's electron–phonon coupling with the bands within 26 meV of the edge, uncorrected for the cell's charge, and a point charge's Sommerfeld factor at HSE06's harmonic mean mass. That analysis is by our own code. There is no spin–orbit coupling, dispersion term, vibrational entropy or narrowing of the gap by vibrations.", "lab_check": {"result": "This kind missed most of the marks that were set before it was compared with measurements. Only its levels passed. The figures are HSE06's, mostly for Si, Ge and GaN, and no gate oxide or silicon nitride was checked.", "levels": "Passed in HSE06 and DD-r²SCAN, and missed in the other two. 55 of 57 were found, and missed by 0.13 eV on average (10% of the gap), and by up to 0.67. DD-r²SCAN's missed by 0.13, HISS's by 0.18 and r²SCAN's by 0.28. Differences within a host missed by 0.14 eV, which is 90% of their mean size, though those over 0.2 eV had the right sign in 93% of pairs. The only three in oxides (Ga₂O₃ and ZnO) were all about 0.4 eV too shallow (34 to 71% of their depth). HSE06's gaps of GaN and AlN are 8% too narrow, and the other hybrids' 5 to 16% too wide. Oxides' gaps may be further off.", "relaxation_energies": "Missed. 20 were too large by 0.17 eV on average (53% of the measured mean), as an offset and not a factor, and the other hybrids' were larger still. In GaN about 0.07 eV of that comes from how the measured ones are defined. Changes within a host were good to 28%, and those over 0.1 eV had the right sign in 96% of pairs. Ten phonon energies were 37% too low, largely as they leave out the ions beyond the cell.", "light": "Missed. All 16 energies were too low, by 0.45 eV on average (17%; DD-r²SCAN's missed by 12% and HISS's by 11%) and by up to 1.3 in ZnO, though changes over 0.2 eV within a host all had the right sign. Ten widths in GaN were within 11% on average, but their order was unreliable.", "cross_sections": "Missed badly. 30 of 44 got a value. The 16 that release under three times their relaxation energy were off by a median factor of 10, and by up to 10⁵. The other 14 were off by a median factor of about 6,000, and by up to 10¹⁰ or more, nearly all too low, as were all 7 at attractive centres.", "barriers": "Missed. The cross-sections' own had a value for only 11, which missed by 0.02 eV on average, or as much as their size. Of the 16 classical barriers on the curves, 8 were under 0.1 eV, and the rest were 0.12 to 2.3 eV. So a high barrier or a small cross-section here doesn't show that the real capture is slow."}, "known_error": "A random sample, of 69 levels of 25 defects, was repeated in HSE06 in a cell about twice as large, at one k-point. In gaps over 2 eV the levels moved by 0.3% of the gap on average, the relaxation energies by 1.5% of their mean and the barriers by 5% of theirs. In narrower gaps those were 1.3%, 7% and 27%, the last mostly in a few cases. Cross-sections typically moved under twofold, but at worst by over 10⁵ (in Ge). By the later, fuller set of those repeats, about one in nine distances between the minima, and one in seven Huang–Rhys factors, moved by 10% or more. Searching 26 crossings in all coordinates changed their barriers by about 20% of their mean, and lowered 5 by over 0.1 eV. In a small cell, VASP's HSE06 repeated 172 sums of the two relaxation energies to 0.3% of their mean in the wider gaps, and to 0.5% in the narrower. In one more it ended in another electronic state, and was 55% higher. A barrier that rests on an extended curve is rough. Searching 61 defects again, with three times the random moves, found a lower state at 7 of their 183 stable charges (4%).", "definitions": "Q is the mass-weighted distance along the straight line from the higher charge's minimum (x = 0) to the lower's (x = 1). A charge's relaxation energy is its energy at the other's structure above its own minimum. Its phonon energy is from the cell's curvature along Q about that minimum, and its Huang–Rhys factor counts the phonons in its relaxation. A barrier on the curves is the least classical energy at which the two states meet, with the carrier at its band's edge. Tunnelling or a crossing off the line can make a real activation energy far lower, and a repulsive centre's field adds to it. Marcus's is (released − λ)²/4λ, for the mean relaxation energy λ, where the two are within twofold. A capture is inverted if it releases more than the final charge's relaxation energy. Light's energies are vertical ones, between the level and that band's edge. They're given where they lie in the gap and both charges keep the carrier on the defect, and don't show that it glows. A width is at half height, for a Gaussian. It takes one vibration along the line for all those in the cell, and so is narrower than they would give wherever soft and stiff ones both take part. A cross-section is for direct capture by many phonons alone, into one final structure, and is the coefficient over √(3kT/m), with the density-of-states mass. It leaves out capture through excited or hydrogen-like states, other vibrations, Auger capture and light, so a real one can be far larger. The carrier is taken to be in its band, though many oxides trap holes by themselves. A host's atom between the sites, with an empty site beside it, has sometimes just swung aside by about 1 Å, with its bonds whole. A small v is a vacancy.", "notes_with_values_in_HSE06_unless_they_name_another_method": ["In this host HSE06 traps a hole with no defect, about 0.35 eV from its band's edge. So a defect binds one only by as much as its level is deeper than that.", "Some of these results are doubtful; see the notes after them."], "band_gap_eV": {"HSE06": 5.62, "DD-r²SCAN": 6.33, "HISS": 6.49, "r²SCAN": 4.47}, "level_above_valence_band_eV": {"HSE06": 3.41, "DD-r²SCAN": 3.61, "HISS": 3.9, "r²SCAN": 2.56}, "distance_between_the_minima_u½Å": {"HSE06": 4.65, "DD-r²SCAN": 4.59, "HISS": 4.67, "r²SCAN": 4.49}, "longest_move_of_an_atom_Å": {"HSE06": 0.67, "DD-r²SCAN": 0.66, "HISS": 0.67, "r²SCAN": 0.64}, "part_of_each_relaxation_energy_from_ions_beyond_the_cell_eV": 0.29, "states": [{"charge": -2, "net_spin_μB": 0, "structure_in_HSE06": "One C lies 0.67 Å from a 4-fold site of O, with 1 O at 1.60 Å, 1 Hf at 2.11 Å, 2 Zr at 2.25 to 2.29 Å and 1 Sr at 2.86 Å. One Sr lies on a 7-fold site of Hf, with 6 O at 2.29 to 2.48 Å and 1 C at 2.86 Å. Those two atoms are 2.86 Å apart.", "relaxation_energy_eV": {"HSE06": 1.4, "DD-r²SCAN": 1.36, "HISS": 1.35, "r²SCAN": 1.25}, "phonon_energy_meV": {"HSE06": 50, "DD-r²SCAN": 47, "HISS": 50, "r²SCAN": 44}, "Huang_Rhys_factor": {"HSE06": 26.0, "DD-r²SCAN": 26.0, "HISS": 25.0, "r²SCAN": 25.0}}, {"charge": -3, "net_spin_μB": 1, "structure_in_HSE06": "One C lies on a 4-fold site of O, with 1 Hf at 2.14 Å, 2 Zr at 2.17 to 2.18 Å, 1 Sr at 2.46 Å and 3 O at 2.54 to 2.75 Å. One Sr lies on a 7-fold site of Hf, with 7 O at 2.26 to 3.10 Å and 1 C at 2.46 Å. Those two atoms are 2.46 Å apart.", "relaxation_is_a_rough_one_from_an_extended_curve_in": "HSE06, DD-r²SCAN, HISS and r²SCAN", "relaxation_energy_eV": {"HSE06": 2.95, "DD-r²SCAN": 3.16, "HISS": 3.36, "r²SCAN": 2.72}, "phonon_energy_meV": {"HSE06": 35, "DD-r²SCAN": 36, "HISS": 36, "r²SCAN": 35}, "Huang_Rhys_factor": {"HSE06": 79.0, "DD-r²SCAN": 84.0, "HISS": 88.0, "r²SCAN": 74.0}}], "electron_capture": {"reaction": "C_O–Sr_Hf(-2) + e⁻ → C_O–Sr_Hf(-3)", "centre": "repulsive", "energy_released_eV": {"HSE06": 2.21, "DD-r²SCAN": 2.72, "HISS": 2.6, "r²SCAN": 1.91}, "barrier_rests_on_an_extended_curve_in": "HSE06, DD-r²SCAN and HISS", "barrier_on_the_curves_eV": {"HSE06": 0.09, "DD-r²SCAN": 0.03, "HISS": 0.07}, "absorbed_light_that_frees_the_carrier_eV": {"HSE06": 3.62, "DD-r²SCAN": 4.08, "HISS": 3.95, "r²SCAN": 3.16}, "direct_multiphonon_cross_section_at_300_K_cm²": {"HSE06": 2.1e-20, "DD-r²SCAN": 1.5e-19, "HISS": 2.9e-20, "r²SCAN": 1.2e-20}, "its_range_among_the_hybrids_in_decades": 0.9, "in_HSE06": {"coupling_eV_per_u½Å": 0.0044, "coupling_taken_at": "C_O–Sr_Hf(-3)", "Sommerfeld_factor_at_300_K": 0.0004, "coefficient_at_300_K_cm³_per_s": 1.9e-13, "cross_section_cm²": {"150 K": 7.5e-22, "450 K": 1.1e-19}, "its_activation_energy_near_300_K_eV": 0.12}}, "hole_capture": {"reaction": "C_O–Sr_Hf(-3) + h⁺ → C_O–Sr_Hf(-2)", "centre": "attractive", "energy_released_eV": {"HSE06": 3.41, "DD-r²SCAN": 3.61, "HISS": 3.9, "r²SCAN": 2.56}, "barrier_on_the_curves_eV": {"HSE06": "not found, as the level stops moving", "DD-r²SCAN": "not found, as the level stops moving", "HISS": "not found, as the level stops moving", "r²SCAN": "not found, as the level stops moving"}, "emitted_light_eV": {"HSE06": 2.0, "DD-r²SCAN": 2.26, "HISS": 2.54, "r²SCAN": 1.3}, "its_width_at_0_K_eV": {"HSE06": 0.41, "DD-r²SCAN": 0.41, "HISS": 0.41, "r²SCAN": 0.41}, "no_cross_section": "The curves give none."}, "agreement_between_methods": {"the_level_lies": {"in the gap's upper half": "HSE06, DD-r²SCAN, HISS and r²SCAN"}, "the_electron's_capture_is": {"not inverted": "HSE06, DD-r²SCAN, HISS and r²SCAN"}, "the_hole's_capture_is": {"inverted": "HSE06, DD-r²SCAN, HISS and r²SCAN"}, "range_of_λ_among_the_hybrids_as_percent_of_its_mean": 8}, "atoms_in_HSE06": {"orbital_that_takes_the_carrier": "By Löwdin's projections at x = 0.5 and one k-point, which can make like atoms differ, it has 50% on C1 (mostly p), 13% on O1 (mostly p), 8% on Zr2 (mostly d) and 7% on Zr1 (mostly d), and 1% on the half of the atoms that is furthest from the defect.", "bonds_and_near_distances_that_change_most_Å_from_-2_to_-3": ["O1–C1 1.601 → 2.714", "C1–Sr1 2.859 → 2.458", "Zr4–O1 2.463 → 2.149", "Zr3–O1 2.198 → 2.006", "Zr2–C1 2.292 → 2.166", "Hf1–O9 2.388 → 2.274"], "columns": "atom | place at x = 0, in Å from the defect's middle | move to x = 1, in Å | moments at x = 0 and 1, in μB | Bader charges likewise", "nearest_atoms": ["C1 | 0.78 -0.94 0.75 | -0.28 0.37 -0.16 | 0.00 0.56 | -1.04 -1.50", "Sr1 | -0.78 0.94 -0.75 | -0.06 0.06 -0.01 | 0.00 0.08 | 1.58 1.56", "O1 | 1.90 -2.04 1.08 | 0.51 -0.42 -0.09 | 0.00 0.04 | -1.22 -1.36", "Hf1 | 1.86 -1.38 -1.01 | -0.01 0.00 0.15 | 0.00 0.05 | 2.58 2.63", "Zr1 | -1.13 -1.47 1.80 | -0.01 0.05 -0.06 | 0.00 0.05 | 2.60 2.59", "Zr2 | 1.56 0.94 1.81 | -0.05 0.00 -0.05 | 0.00 0.08 | 2.58 2.56", "O2 | -1.78 2.78 -1.67 | 0.00 0.06 -0.01 | 0.00 0.01 | -1.36 -1.35", "O3 | -2.29 -0.20 0.60 | -0.08 0.04 -0.03 | 0.00 0.01 | -1.38 -1.37", "O4 | -0.17 1.92 1.35 | 0.01 0.13 -0.03 | 0.00 0.01 | -1.36 -1.34", "O5 | 1.09 2.07 -1.73 | -0.01 0.02 0.00 | 0.00 0.00 | -1.36 -1.36", "O6 | 0.42 -0.54 -2.22 | 0.00 -0.02 0.02 | 0.00 0.02 | -1.39 -1.39", "O7 | -2.48 -0.20 -2.15 | -0.01 0.00 -0.01 | 0.00 0.00 | -1.37 -1.37", "O8 | 0.24 -0.42 3.16 | 0.02 -0.03 -0.04 | 0.00 0.03 | -1.38 -1.38", "O9 | 3.23 -0.05 0.42 | -0.03 -0.04 0.02 | 0.00 0.01 | -1.37 -1.38", "Zr3 | 1.45 -4.08 1.75 | 0.06 -0.01 -0.03 | 0.00 0.01 | 2.71 2.72", "Zr4 | 4.17 -1.34 1.72 | -0.02 -0.09 -0.01 | 0.00 0.01 | 2.71 2.73"]}, "curves_in_HSE06": {"columns": "x | Q in u½Å | the cell's energy in eV above its own minimum, of C_O–Sr_Hf(-2) | of C_O–Sr_Hf(-3). Brackets mark a point that the curve leaves out, as one charge's electrons are changing their state there or before it, and a dash one that wasn't obtained.", "points": ["-0.41 | -1.92 | 2.696 | –", "-0.34 | -1.58 | 1.466 | –", "-0.25 | -1.16 | 0.613 | –", "-0.22 | -1.00 | 0.419 | (2.906)", "0.00 | 0.00 | 0.000 | (2.447)", "0.17 | 0.78 | 0.101 | 2.014", "0.33 | 1.55 | 0.293 | 1.380", "0.50 | 2.33 | 0.494 | 0.791", "0.67 | 3.10 | 0.688 | 0.353", "0.83 | 3.88 | 0.885 | 0.088", "1.00 | 4.65 | 1.117 | 0.000", "1.21 | 5.63 | 1.514 | 0.140", "1.43 | 6.67 | 2.128 | 0.601", "1.66 | 7.73 | 2.998 | 1.404", "1.90 | 8.83 | 4.195 | 2.608"]}, "host_crystal": {"primitive_cell_Å": ["0.0000 5.0511 0.0000", "-0.0077 0.0000 5.0781", "5.2654 0.0000 -0.0080"], "supercell_matrix": [[-2, 1, -1], [1, -2, -1], [-1, -2, 1]], "nearest_image_Å": 12.5, "means_over_directions_in_r²SCAN": {"optical_permittivity": 4.88, "static_permittivity": 23.6, "mean_longitudinal_optical_phonon_meV": 83}, "masses_of_one_band_and_valley_in_HSE06": {"electron": {"density_of_states": 1.8, "harmonic_mean": 1.8}, "hole": {"density_of_states": 2.5, "harmonic_mean": 1.7}}}, "notes_on_the_results": {"notes_with_values_in_HSE06_unless_they_name_another_method": ["This C_O–Sr_Hf(-2) lies 0.58 eV above the lowest that was found at that charge, and so is metastable. The level between the two charges' lowest states is at 3.99 eV from the valence band's edge.", "At the other charge's structure C_O–Sr_Hf(-2) has a lower electronic state than the one whose values are given: by 0.19 eV in HSE06 (net spin 2 μB), 0.33 eV in DD-r²SCAN (net spin 0 μB), 0.29 eV in HISS (net spin 2 μB) and 0.24 eV in r²SCAN (net spin 0 μB).", "In the search for starts this pair at -3 lay above its separated parts at every Fermi level, so there it isn't bound, and would last only while they can't move.", "In HSE06, DD-r²SCAN, HISS and r²SCAN the level stops moving along the line before it reaches the valence band. An excited state, which an extended curve may follow, or other motions could still take it there, so this doesn't show that holes are captured slowly.", "In HSE06, DD-r²SCAN, HISS and r²SCAN an atom moves by over 0.6 Å, so one straight vibration describes the change only roughly."]}, "run_times": ["HSE06 relaxation and search for lower electronic states in our DFT code, 4 runs (144 atoms): 29 to 45 s each on one H100.", "HSE06 in our DFT code: both charges' relaxations, the points of both curves, and the searches for lower electronic states (144 atoms): 260 s on one H100.", "HSE06 relaxation of the perfect supercell, and band edges in the primitive cell, in our DFT code (144 atoms): 24 s on one H200.", "HSE06 electron–phonon couplings with the band edges in our DFT code (144 atoms): 108 s on one H100.", "DD-r²SCAN in our DFT code: both charges' relaxations, the points of both curves, and the searches for lower electronic states (144 atoms): 368 s on one H100.", "DD-r²SCAN relaxation of the perfect supercell, and band edges in the primitive cell, in our DFT code (144 atoms): 24 s on one H200.", "HISS in our DFT code: both charges' relaxations, the points of both curves, and the searches for lower electronic states (144 atoms): 354 s on one H100.", "HISS relaxation of the perfect supercell, and band edges in the primitive cell, in our DFT code (144 atoms): 34 s on one H200.", "r²SCAN in our DFT code: both charges' relaxations, the points of both curves, and the searches for lower electronic states (144 atoms): 1,363 s on 32 vCPUs (Intel Xeon 6975P-C).", "r²SCAN relaxation of the perfect supercell, and band edges in the primitive cell, in our DFT code (144 atoms): 17 s on 32 vCPUs (AMD EPYC)."]}